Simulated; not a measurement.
{"formula": "Y2IrInC", "space_group": "P4/mmm", "property": "orbital make-up of the electronic states", "method": {"name": "r²SCAN, with Löwdin's projections of the states", "program": "our DFT code", "known_error": "In our tests on 61 crystals, our DFT code and VASP agreed within 0.05 eV on a centre and 1 point on a share nine times in ten, but another choice of orbitals often changes a share by 10 to 60% of itself, and typically moves a centre by 0.1 eV, or by 0.3 for an early metal's d and 0.7 for a metal's p."}, "notes": ["Our DFT code projects the states on free atoms' orbitals, made orthogonal by Löwdin's method, and our own script averages over energy, so counts and shares are approximate.", "A shell's centre is the mean energy of the middle 80% of its filled states, over all its element's atoms, and its marks are the means around their 10% and 90% points. Its count includes its share of the bonds, so a formally empty shell has one too.", "Energies are from the Fermi level, and states are counted down to −12 eV, or −17 for Y 4d, In 5s, In 5p and C 2p. A shell may have gaps between its marks, so its centre is a mean and needn't be a level. Weight in a distant band can pull a mark far out, and the centre too.", "Densities of states are of both spins, and are converged to about 5%, except beside narrow peaks and in dips. Those at the Fermi level are averaged over about 0.1 eV, so beside a steep edge they take in its tail.", "The rest of the states lies in shells that aren't named, such as most elements' outer s, or in no orbital, as between the atoms. Most metals' empty p shells aren't projected on, so their neighbours' counts and shares take in part of that weight.", "The d shell of Y is wide enough to take in part of the neighbours' states, so its weight in the filled states and at the Fermi level can be too high.", "These states are calculated without spin–orbit coupling, which would split In 5p and Ir 5d."], "values": {"filled_shells": {"Y 4d": {"electrons_per_atom": 2.0, "centre_eV": -2.94, "lower_mark_eV": -7.5, "upper_mark_eV": -0.5}, "Ir 5d": {"electrons_per_atom": 7.5, "centre_eV": -3.42, "lower_mark_eV": -5.8, "upper_mark_eV": -1.6}, "In 5s": {"electrons_per_atom": 1.2, "centre_eV": -6.13, "lower_mark_eV": -7.2, "upper_mark_eV": -2.6}, "In 5p": {"electrons_per_atom": 2.3, "centre_eV": -2.38, "lower_mark_eV": -4.7, "upper_mark_eV": -0.5}, "C 2p": {"electrons_per_atom": 3.3, "centre_eV": -4.31, "lower_mark_eV": -6.8, "upper_mark_eV": -1.7}}, "states_at_the_fermi_level_per_eV_per_atom": 0.45, "mean_states_per_eV_per_atom_in_ranges_from_the_fermi_level": {"−1.5 to 0 eV": 0.37, "−0.3 to 0 eV": 0.45, "0 to 0.3 eV": 0.5, "0 to 1.5 eV": 0.77}, "shares_at_the_fermi_level_percent": {"Y 4d": 37, "Ir 5d": 23, "In 5p": 19, "C 2p": 10, "In 5s": 4, "the rest": 6}, "states_at_the_fermi_level_per_eV_per_atom_of_its_element": {"Y 4d": 0.41, "Ir 5d": 0.52, "In 5s": 0.088, "In 5p": 0.43, "C 2p": 0.23}}, "structure": {"cell": {"a": 5.056, "c": 3.91}, "sites": [["Y", "2e", 0, 0.5, 0.5], ["Ir", "1a", 0, 0, 0], ["In", "1c", 0.5, 0.5, 0], ["C", "1b", 0, 0, 0.5]], "relaxed_in": "r²SCAN", "starting_structure": "a calculated one from the Alexandria database"}, "ground_state": {"method": "r²SCAN", "program": "our DFT code", "energy_above_hull_meV_per_atom": 79, "magnetic_order": "none"}, "notes_on_the_results": {"notes": ["Within 1.5 eV of the Fermi level the density of states, per eV and atom and averaged over about 0.1 eV, is highest (1.10) at +1.30 eV. Within 1.5 eV of the Fermi level it is lowest (0.24) at −1.10 eV."]}, "run_times": {"this_property": ["Our DFT code, r²SCAN single point with density of states (5 atoms, 441 k-points, 2,873-point k-mesh for the density of states): 21 s on 4 vCPUs (AMD EPYC)."]}}